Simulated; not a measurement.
{"formula": "PuBrCl2", "space_group": "Cc", "property": "electric field gradients and quadrupole couplings", "method": {"name": "r²SCAN+U (U = 1 eV on Pu)", "program": "dft", "known_error": "In our tests on 74 crystals, none a known magnet or with a U, 83 quadrupole couplings lay typically 10% from the measured ones, but small ones can be far off, and in four salts with nearly degenerate d orbitals Fe's Mössbauer splittings were mostly 1.6 to 3 times too large."}, "notes": ["The gradients are for atoms at rest. Vzz is the tensor's principal value of largest size. A coupling is the size of eQVzz/h, for the isotope's tabulated quadrupole moment Q (Stone, IAEA, INDC(NDS)-0833, 2021). A site's number counts its element's sites in the structure's order.", "Spin–orbit coupling is left out, which can move the gradients at and beside Pu. In our tests it moved some heavy elements' by next to nothing, and Bi's in Bi₂Se₃ by over half.", "The gradients are those of the magnetic state, whose order, uneven filling of the orbitals or slight distortion can give a site a gradient or an asymmetry that the structure's symmetry forbids. Where it makes a site's atoms differ, the largest is given. An NQR line leaves out the hyperfine field of that order, which would split it.", "The remaining notes are on the crystal's structure and ground state.", "With spin–orbit coupling a gap in r²SCAN+U is usually too narrow, so it needn't be nearer the real one than the gap without.", "r²SCAN+U can choose the wrong magnetic order, or give one to a crystal that really has none."], "caution": "The crystal's structure or ground state is in some doubt; see the notes after the results.", "values": {"sites": {"Pu": {"Vzz_1e21_V_per_m2": null}, "Br": {"Vzz_1e21_V_per_m2": -10.5, "asymmetry": 0.24, "isotope": "79Br", "quadrupole_coupling_size_MHz": 78.4, "highest_NQR_line_MHz": 39.6}, "Cl1": {"Vzz_1e21_V_per_m2": 7.27, "asymmetry": 0.08, "Vzz_axis": "towards a neighbouring Pu", "isotope": "35Cl", "quadrupole_coupling_size_MHz": 14.4, "highest_NQR_line_MHz": 7.19}, "Cl2": {"Vzz_1e21_V_per_m2": -4.08, "asymmetry": 0.53, "Vzz_axis": "at 89° to its shortest bond (to Pu)", "isotope": "35Cl", "quadrupole_coupling_size_MHz": 8.06, "highest_NQR_line_MHz": 4.22}}}, "structure": {"cell": {"a": 6.891, "b": 11.918, "c": 7.293, "beta": 111.99}, "sites": [["Pu", "4a", 0, 0.0927, 0], ["Br", "4a", 0.2519, 0.0797, 0.76], ["Cl", "4a", 0.2537, 0.2505, 0.2488], ["Cl", "4a", 0.2789, 0.4281, 0.739]], "relaxed_in": "r²SCAN+U (U = 1 eV on Pu)", "starting_structure": "a calculated one from the Alexandria database"}, "ground_state": {"method": "r²SCAN+U", "program": "dft", "energy_above_hull_meV_per_atom": 52, "magnetic_order": "ferromagnetic"}, "notes_on_the_results": {"notes": ["In 10²¹ V/m², Vzz comes out as +8.68 (asymmetry 0.65) at Pu. That isn't given as a value, since the f shell may be partly filled, and this calculation can't be relied on for which of its orbitals are filled.", "By Löwdin's projections, Cl1's p orbital along the axis of Vzz holds 1.72 electrons, and the two across it 1.84 each on average; Cl2's p orbital along the axis of Vzz holds 1.83 electrons, and the two across it 1.77 each on average. These counts move charge from anions to cations, so they compare only between sites with like neighbours, and to about 0.03 electron. In our tests an imbalance of under 0.2 electron followed the gradient poorly.", "The remaining notes are on the crystal's structure and ground state.", "The ground state's moments on plutonium are the spins alone, without the orbital moments that spin–orbit coupling brings. The real moments on plutonium, and their order, may be quite different, or they may vanish.", "The electrons with a U may settle in several states, and this is the lowest that a search found in this cell."]}, "run_times": {"this_property": ["r²SCAN+U single point with electric field gradients (8 atoms, 192 k-points, spin-polarised): 44 s on 16 vCPUs (AMD EPYC).", "r²SCAN+U single point (8 atoms, 192 k-points, spin-polarised): 86 s on 16 vCPUs (Intel Xeon).", "Together these used 35 vCPU-minutes."]}}